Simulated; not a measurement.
{"formula": "CoP4O12", "space_group": "P-1", "property": "Bader charges", "method": {"name": "r²SCAN+U (U = 2.3 eV on Co), with Bader's analysis of the density", "program": "our DFT code", "known_error": "In our tests on over 100 crystals, our DFT code's and VASP's mean charges of an element differed by 0.01 e in the median, and by about 0.3 e at most, in perchlorates, where our DFT code's match a calculation with all the electrons."}, "notes": ["Sites are numbered by element in the order of the structure's list, and are given only where an element's atoms differ by 0.05 e or more.", "A Bader charge is not an oxidation state: in a salt it's usually smaller, and in an alloy it also counts how the atoms share the space.", "Our own script averages the atoms' charges, and gives any maximum of the density on a bond between two like atoms of a non-metal or metalloid to those atoms.", "The remaining notes are on the crystal's structure and ground state.", "In our tests on oxides, the gap in r²SCAN with a U missed measured ones by 0.5 eV on average, and was about as often too wide as too narrow.", "r²SCAN+U can choose the wrong magnetic order, or give one to a crystal that really has none.", "With a U, an order of the d orbitals can distort a crystal far more than it really does."], "values": {"mean_charges_e": {"Co": 1.94, "P": 3.87, "O": -1.45}, "charges_of_unlike_sites_e": {"O1": -1.6, "O2": -1.49, "O3": -1.6, "O4": -1.59, "O5": -1.43, "O6": -1.47, "O7": -1.44, "O8": -1.59, "O9": -1.16, "O10": -1.41, "O11": -1.49, "O12": -1.16}, "mean_basin_volumes_Å3": {"Co": 7.4, "P": 2.9, "O": 15.7}}, "structure": {"cell": {"a": 7.182, "b": 7.642, "c": 9.141, "alpha": 107.93, "beta": 90.49, "gamma": 117.66}, "sites": [["Co", "1a", 0, 0, 0], ["Co", "1f", 0.5, 0, 0.5], ["P", "2i", 0.0605, 0.8132, 0.6237], ["P", "2i", 0.212, 0.4106, 0.919], ["P", "2i", 0.2533, 0.8134, 0.1257], ["P", "2i", 0.3072, 0.5914, 0.5785], ["O", "2i", 0.0265, 0.657, 0.156], ["O", "2i", 0.0287, 0.9314, 0.7738], ["O", "2i", 0.1353, 0.655, 0.6512], ["O", "2i", 0.17, 0.3484, 0.4842], ["O", "2i", 0.197, 0.3033, 0.0338], ["O", "2i", 0.2005, 0.9326, 0.53], ["O", "2i", 0.2292, 0.9468, 0.0443], ["O", "2i", 0.314, 0.6567, 0.0035], ["O", "2i", 0.3328, 0.3708, 0.7907], ["O", "2i", 0.4074, 0.7086, 0.4701], ["O", "2i", 0.4153, 0.9237, 0.2703], ["O", "2i", 0.4672, 0.6272, 0.7069]], "relaxed_in": "r²SCAN+U (U = 2.3 eV on Co)", "starting_structure": "a calculated one from the Alexandria database"}, "ground_state": {"method": "r²SCAN+U", "program": "our DFT code", "energy_above_hull_meV_per_atom": 76, "magnetic_order": "ferrimagnetic", "kind_of_order_is_decided_in_this_method": false}, "notes_on_the_results": {"notes": ["The remaining notes are on the crystal's structure and ground state.", "The crystal's relaxation began in space group C2/c with 34 atoms in the primitive cell, and didn't keep that symmetry."]}, "run_times": {"this_property": ["Our DFT code, r²SCAN+U single point with Bader charges (34 atoms, 120 k-points, spin-polarised): 4.2 min on 16 vCPUs (Intel Xeon)."]}}